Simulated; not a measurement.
{"formula": "Cu2HgO4", "space_group": "I4_1/a", "property": "point defect", "of": {"defect": "N on O's site"}, "method": {"name": "r²SCAN supercell at one k-point, searched from several starting structures in PBEsol, corrected for its size, and set against HSE06's band edges", "program": "VASP 6.6.1, with our DFT code for the band edges and the permittivity, and pydefect 0.10.1 for the correction", "known_error": "Twenty-four acceptors' levels were 0.26 eV from measured ones on average, and mostly too deep; formation energies were 0.5 eV off for Schottky and Frenkel pairs, nearly all in halides, and a like calculation of neutral oxygen vacancies was 0.8 eV off."}, "caution": "Some of these results are doubtful; see the notes after them.", "structure": {"origin_choice": 2, "cell": {"a": 5.762, "c": 9.348}, "sites": [["Cu", "8c", 0, 0, 0], ["Hg", "4b", 0, 0.25, 0.625], ["O", "16f", 0.1367, 0.0211, 0.824]], "relaxed_in": "r²SCAN", "starting_structure": "a calculated one, made by putting other elements into a structure from the Materials Project or the Crystallography Open Database and relaxing it with the learned potential PET-OMat"}, "values": {"host_band_gap_eV": 1.61, "stable_charges": [1, 0, -1], "transition_levels": [{"charges": "+1/0", "above_valence_band_eV": 0.64, "below_conduction_band_eV": 0.97}, {"charges": "0/-1", "above_valence_band_eV": 1.54, "below_conduction_band_eV": 0.07}], "formation_energy_with_fermi_level_at_valence_band_top_eV": {"+1": 3.89, "0": 4.52, "-1": 6.06}, "formation_energy_with_fermi_level_in_mid_gap_eV": 4.52, "growth_for_these_energies": {"chemical_potentials_from_elements_at_0_K_eV": {"N": -1.17, "O": -0.03}, "in_equilibrium_with": ["solid Cu₃O₄ (structure by analogy)", "solid HgO from the Materials Project", "solid Hg₃O₂(NO₃)₂ from the Materials Project"]}, "unpaired_electrons": {"+1": 0, "0": 1, "-1": 0}}, "ground_state": {"method": "r²SCAN", "program": "our DFT code", "energy_above_hull_meV_per_atom": 0, "magnetic_order": "none"}, "notes_on_the_results": {"notes": ["Charges from +1 to −1 were calculated, in a supercell of 84 atoms whose images lie 10.2 Å apart. There, at one mean-value k-point, away from Γ, VASP relaxed ten defect structures with PBEsol, and then, with r²SCAN, the best at each charge that the defect held. A relaxation stops, often at its first step in the second functional, once it is predicted to gain under 4 meV more in the first or 8 meV in the second, and that gain is counted. One that runs out of steps may have up to 50 meV left. The size correction (after Kumagai and Oba) uses a static permittivity of 14.0 to 18.8 by axis, from our DFT code's perturbation theory with r²SCAN. That functional gives this crystal a direct gap of only 0.51 eV, so the permittivity is a rough one, from a coarse k-mesh that avoids the points of high symmetry.", "Aligned by the mean electrostatic potential, HSE06's valence-band top lies 0.87 eV below r²SCAN's, and its conduction-band bottom 0.34 eV above r²SCAN's, whose gap is 0.39 eV with the supercell's settings. These values leave out spin–orbit coupling, which narrows the ground state's gap by 0.02 eV. Unless it is said below, a deep level stays put while those edges move, so its depth changes by that edge's shift.", "At a charge of −1, it has 2 Cu at 1.85 Å, where O had 2 Cu at 1.83 Å. At a charge of 0, with one unpaired electron and 60% of the atoms' spin on one N, it has 2 Cu at 1.84 Å, where O had 2 Cu at 1.83 Å. At a charge of +1, it has 1 O at 1.30 Å and 2 Cu at 1.83 to 1.96 Å, where O had 2 Cu at 1.83 Å, and lies 0.4 Å off the site, and one O atom has moved 1.3 Å towards the defect's site.", "By these energies the crystal can't form from O₂ at 1000 K and 1 bar (−1.10 eV for O), so the growth that needs the least of that gas is taken, whether or not it is the best.", "Not every starting structure settled in the search for a distortion that traps a hole at a charge of −1, so a lower state at a charge of 0 may have been missed.", "The level (+1/0) lies inside r²SCAN's own valence band, and would leave the gap if it moved with that edge to HSE06's. The level (0/−1) lies inside r²SCAN's own conduction band, and would leave the gap if it moved with that edge to HSE06's. The level (0/−1) lies so near the conduction-band bottom that the charge −1 may not be stable. Only the nearest neighbours are listed, so longer bonds may be left out.", "The remaining notes are on the crystal's structure and ground state.", "Learned potentials relaxed some other structures of this formula and put them higher, and DFT didn't calculate them, so one may still be lower.", "In r²SCAN, a gap as narrow as this crystal's is often half the real one, or less."]}, "run_times": {"this_property": ["Our DFT code, r²SCAN single point (14 atoms, 4×4×4 k-mesh): 6 s on 4 vCPUs (Intel Xeon).", "Our DFT code, HSE06 single point with band energies (14 atoms, 5×5×5 k-mesh, bands at 1 k-point): 1.8 min on 16 vCPUs (Intel Xeon).", "Our DFT code, r²SCAN single point with band energies (14 atoms, 5×5×5 k-mesh, bands at 4 k-points): 6 s on 4 vCPUs (Intel Xeon).", "Our DFT code, r²SCAN DFPT permittivity and Born charges with their ground state (14 atoms, 4×4×4 k-mesh): 4.7 min on 16 vCPUs (Intel Xeon).", "Our DFT code, r²SCAN DFPT Γ-point phonons with their ground state (14 atoms, 4×4×4 k-mesh): 16 min on 16 vCPUs (Intel Xeon).", "pydefect, finite-size charge corrections, 9 runs: 2 s each on 4 vCPUs, summing to 18 s.", "Its runs, timed or not, include those on the perfect crystal, and any on an element, but not those behind its hull of competing phases."]}}